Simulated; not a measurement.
{"formula": "Sc6Ga2Sn", "space_group": "Immm", "property": "electric field gradients and quadrupole couplings", "method": {"name": "r²SCAN", "program": "dft", "known_error": "In our tests on 74 crystals, none a known magnet or with a U, 83 quadrupole couplings lay typically 10% from the measured ones, but small ones can be far off, and in four salts with nearly degenerate d orbitals Fe's Mössbauer splittings were mostly 1.6 to 3 times too large."}, "notes": ["The gradients are for atoms at rest. Vzz is the tensor's principal value of largest size. A coupling is the size of eQVzz/h, for the isotope's tabulated quadrupole moment Q (Stone, IAEA, INDC(NDS)-0833, 2021). A site's number counts its element's sites in the structure's order.", "Spin–orbit coupling is left out, which can move the gradients at and beside Sn. In our tests it moved some heavy elements' by next to nothing, and Bi's in Bi₂Se₃ by over half.", "The gradients are those of the magnetic state, whose order, uneven filling of the orbitals or slight distortion can give a site a gradient or an asymmetry that the structure's symmetry forbids. Where it makes a site's atoms differ, the largest is given. An NQR line leaves out the hyperfine field of that order, which would split it."], "caution": "Some of these results are doubtful; see the notes after them.", "structure": {"cell": {"a": 8.89, "b": 8.932, "c": 10.025}, "sites": [["Sc", "8l", 0, 0.2025, 0.1792], ["Sc", "8m", 0.2961, 0, 0.2441], ["Sc", "8n", 0.3109, 0.282, 0], ["Ga", "4e", 0.1515, 0, 0], ["Ga", "4i", 0, 0, 0.3771], ["Sn", "2b", 0, 0.5, 0.5], ["Sn", "2d", 0.5, 0, 0.5]], "relaxed_in": "r²SCAN", "starting_structure": "a calculated one from the Alexandria database"}, "values": {"sites": {"Sc1": {"Vzz_1e21_V_per_m2": -0.78, "asymmetry": 0.03, "isotope": "45Sc", "quadrupole_coupling_size_MHz": 4.14, "highest_NQR_line_MHz": 0.886}, "Sc2": {"Vzz_1e21_V_per_m2": -1.36, "asymmetry": 0.87, "isotope": "45Sc", "quadrupole_coupling_size_MHz": 7.23, "highest_NQR_line_MHz": 1.42}, "Sc3": {"Vzz_1e21_V_per_m2": -3.17, "asymmetry": 0.95, "isotope": "45Sc", "quadrupole_coupling_size_MHz": 16.9, "highest_NQR_line_MHz": 3.26}, "Ga1": {"Vzz_1e21_V_per_m2": 10.7, "asymmetry": 0.3, "Vzz_axis": "along a (towards a neighbouring Ga)", "isotope": "69Ga", "quadrupole_coupling_size_MHz": 44.2, "highest_NQR_line_MHz": 22.4}, "Ga2": {"Vzz_1e21_V_per_m2": -2.1, "asymmetry": 0.82, "Vzz_axis": "along b", "isotope": "69Ga", "quadrupole_coupling_size_MHz": 8.7, "highest_NQR_line_MHz": 4.81}, "Sn1": {"Vzz_1e21_V_per_m2": -5.72, "asymmetry": 0.91}, "Sn2": {"Vzz_1e21_V_per_m2": -4.41, "asymmetry": 0.28}}}, "ground_state": {"method": "r²SCAN", "program": "dft", "energy_above_hull_meV_per_atom": 42, "magnetic_order": "ferromagnetic"}, "notes_on_the_results": {"notes": ["By Löwdin's projections, Ga1's p orbital along the axis of Vzz holds 0.74 electrons, and the two across it 1.08 each on average; Ga2's p orbital along the axis of Vzz holds 1.08 electrons, and the two across it 0.97 each on average. These counts move charge from anions to cations, so they compare only between sites with like neighbours, and to about 0.03 electron. In our tests such counts followed large changes of a gradient, but not always those of about 10%.", "At Sc1, Sc2, Sc3, Sn1 and Sn2, a coarser mesh of k-points may change the gradient by up to a quarter, or by 0.04 × 10²¹ V/m² where it is small.", "Where the asymmetry is near 1, Vzz's sign and axis say little.", "The remaining notes are on the crystal's structure and ground state.", "DFT often gives a metal weak moments that the real one lacks, so this one's may not be real."]}, "run_times": {"this_property": ["r²SCAN single point with electric field gradients, 2 runs (18 atoms, spin-polarised): 94 s (6×6×6 k-mesh) and 3.1 min (500 k-points) on 16 vCPUs (Intel Xeon).", "r²SCAN single point (18 atoms, 6×6×6 k-mesh, spin-polarised): 1.9 min on 16 vCPUs (Intel Xeon).", "Together these used 1.8 vCPU-hours."]}}